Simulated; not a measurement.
{"formula": "NiHfTe2", "space_group": "Cmce", "property": "band gap", "method": {"name": "HSE06, without phonons or spin–orbit coupling, but for the values that name the coupling", "program": "dft", "known_error": "In our tests HSE06 closed several narrow gaps, of up to 0.3 eV, and an optical one of 0.75 eV. A zero can also be false where the real crystal has a lower symmetry."}, "notes": ["The calculation keeps the crystal's symmetry, so it could miss a gap that needs orbitals or charges to order, or atoms to pair."], "values": {"band_gap_eV": 0.0, "band_gap_with_spin_orbit_eV": 0.0}, "structure": {"cell": {"a": 7.971, "b": 14.758, "c": 6.625}, "sites": [["Ni", "8f", 0, 0.059, 0.1439], ["Hf", "8d", 0.2894, 0, 0], ["Te", "8e", 0.25, 0.1586, 0.25], ["Te", "8f", 0, 0.1089, 0.7613]], "relaxed_in": "r²SCAN+rVV10", "starting_structure": "a calculated one from the Open Quantum Materials Database"}, "ground_state": {"method": "r²SCAN+rVV10", "program": "dft", "energy_above_hull_meV_per_atom": 77, "band_gap_eV": 0.0, "band_gap_with_spin_orbit_eV": 0.0, "magnetic_order": "none"}, "notes_on_the_results": {"notes": ["The valence and conduction bands overlap, by at least 0.45 eV.", "When HSE06 is made self-consistent with spin–orbit coupling, any gap is still under 0.05 eV.", "The remaining notes are on the crystal's structure and ground state.", "The crystal lies 77 meV per atom above another structure of this formula, one from our own calculations in space group P3m1."]}, "run_times": {"this_property": ["HSE06 single point with band energies (16 atoms, 48 k-points, bands at 10 k-points): 1.9 min on 16 vCPUs (Intel Xeon Platinum 8488C).", "HSE06 single point (16 atoms, 48 k-points): 53 s on 16 vCPUs (AMD EPYC).", "HSE06+SOC single point with band energies (16 atoms, 48 k-points, bands at 2 k-points): 24 min on 8 vCPUs (AMD EPYC).", "Together these used 3.9 vCPU-hours."]}}